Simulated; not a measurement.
{"formula": "Sr3RuO6", "space_group": "P2_1/c", "property": "magnetic moments under pressure", "method": {"name": "r²SCAN, from cells of slightly less and more volume with the shape and atoms relaxed, at 0 K", "program": "dft", "known_error": "In our tests of r²SCAN on three strongly magnetic metals, the net moment's fall with pressure was within 12% of the measured one in two of them, but three times too small in YFe₂, and in 29 crystals whose d ln m/d ln V was 1 or more, another meta-GGA found no magnetic order in half, and typically differed by a factor of two in the rest."}, "notes": ["The remaining notes are on the crystal's structure and ground state.", "Without a U, r²SCAN can turn an insulating oxide or halide with moments into a metal.", "r²SCAN can give a metal moments that are too large, or that the real one lacks, and can choose the wrong order."], "caution": "The crystal's structure or ground state is in some doubt; see the notes after the results.", "structure": {"cell": {"a": 5.813, "b": 6.035, "c": 10.092, "beta": 124.73}, "sites": [["Sr", "2a", 0, 0, 0], ["Sr", "4e", 0.2643, 0.0551, 0.7475], ["Ru", "2d", 0.5, 0, 0.5], ["O", "4e", 0.1832, 0.0386, 0.2824], ["O", "4e", 0.2809, 0.6779, 0.0491], ["O", "4e", 0.3927, 0.2372, 0.06]], "relaxed_in": "r²SCAN", "starting_structure": "a calculated one from the Open Quantum Materials Database"}, "values": {"log_moment_slope_with_log_volume": 0.15, "hydrostatic_bulk_modulus_GPa": 115}, "ground_state": {"method": "r²SCAN", "program": "dft", "energy_above_hull_meV_per_atom": 25, "magnetic_order": "ferromagnetic", "kind_of_order_is_decided_in_this_method": false}, "notes_on_the_results": {"notes": ["With 2% less and more volume (steps of 0.02 in ln V), and the shape and atoms relaxed, in the same magnetic order, the pressure changes by +2.40 and −2.18 GPa, which is a bulk modulus of 115 GPa. Each 1% of volume changes a by 0.36%, b by 0.29% and c by 0.31%, and the angles too.", "The integral of the spin density's size, which is 0.21 μB per atom, changes by −0.29% when squeezed and by +0.29% when stretched, so d ln m/d ln V is 0.15. The net moment doesn't change.", "The remaining notes are on the crystal's structure and ground state.", "The crystal lies 25 meV per atom above another structure of this formula, one built by analogy with a form of Sr₃WO₆, in space group P1.", "The magnetic order is undecided, since the lowest states are too close to rank with confidence.", "The ground state leaves out spin–orbit coupling, which is strong on Ru, and can change or remove the moments, and with them the order and any gap."]}, "run_times": {"this_property": ["r²SCAN relaxation in a fixed cell, 9 runs (20 atoms, 288 k-points, spin-polarised): from 50 s (2 steps) to 2.9 min (5 steps) on 16 vCPUs (AMD EPYC), summing to 12 min."]}}